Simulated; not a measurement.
{"formula": "CuGaSeS", "space_group": "Cc", "property": "electronic permittivity and Born charges", "method": {"name": "HSE06 perturbation theory, with the ions held, on the structure from r²SCAN", "program": "dft", "known_error": "In our tests of HSE06 on 19 crystals without moments, the electronic permittivity was typically 2% from the measured one, and at worst 35% too low."}, "notes": ["Those differ slightly, which adds to the error of any difference between the runs, and can by itself fail a check.", "The indices and the reflectance, at normal incidence, hold well below the gap and above the vibrations, and the polarisability is by Clausius and Mossotti's relation. A single permittivity is a mean over directions, and the single index and the reflectance follow from the mean electronic permittivity. The principal indices are listed lowest first, and the birefringence is their spread.", "Tensors have x along a and y in the plane of a and b, and a Born tensor is that of the atom at its site's listed position, with a row for each direction of the field.", "The structure's stability wasn't tested in HSE06.", "The remaining notes are on the crystal's structure and ground state.", "r²SCAN puts Cu's and Ag's filled d levels too high, so such a compound's gap is typically 0.6 to 1.1 eV too narrow, and can close."], "caution": "Some of these results are doubtful; see the notes after them.", "values": {"electronic_permittivity": 7.08, "refractive_index": 2.66, "principal_refractive_indices": [2.645, 2.659, 2.68], "birefringence": 0.036, "reflectance_below_the_gap": 0.206, "electronic_polarisability_Å3_per_formula_unit": 12.9, "electronic_permittivity_tensor": [[7.07, 0, 0.09], [0, 7.07, 0], [0.09, 0, 7.11]], "born_charges_e": [{"site": "Cu", "mean": 0.8, "tensor": [[0.82, 0.05, -0.04], [-0.09, 0.82, -0.11], [-0.08, -0.11, 0.75]]}, {"site": "Ga", "mean": 2.73, "tensor": [[2.66, -0.25, 0.01], [0.25, 2.66, 0.01], [0.04, -0.03, 2.88]]}, {"site": "Se", "mean": -1.63, "tensor": [[-1.63, 0.2, -0.47], [0.16, -1.62, 0.37], [-0.42, 0.32, -1.65]]}, {"site": "S", "mean": -1.9, "tensor": [[-1.85, -0.16, 0.5], [-0.23, -1.86, 0.57], [0.46, 0.53, -1.99]]}]}, "structure": {"cell": {"a": 7.725, "b": 7.727, "c": 6.614, "beta": 125.33}, "sites": [["Cu", "4a", 0, 0.1403, 0], ["Ga", "4a", 0.0201, 0.3806, 0.5007], ["Se", "4a", 0.1366, 0.1216, 0.7502], ["S", "4a", 0.139, 0.3764, 0.2509]], "relaxed_in": "r²SCAN", "starting_structure": "a calculated one from the Open Quantum Materials Database"}, "ground_state": {"method": "r²SCAN", "program": "dft", "energy_above_hull_meV_per_atom": 5, "magnetic_order": "none"}, "notes_on_the_results": {"notes": ["The field's k-mesh was a little too coarse. So HSE06's response is corrected by two thirds of the change that r²SCAN shows from that mesh to a converged one, since HSE06's electronic permittivity changed by about that share in our tests. Uncorrected, the mean electronic permittivity is 7.01.", "Where the gap without exact exchange is narrow or closed, as it is here, HSE06's electronic permittivity can be far off."]}, "run_times": {"this_property": ["HSE06 single point (8 atoms, 60 k-points): 25 s on 16 vCPUs (AMD EPYC).", "HSE06 DFPT permittivity and Born charges with their ground state (8 atoms, 60 k-points): 16 min on 16 vCPUs (AMD EPYC).", "HSE06 DFPT permittivity and Born charges with their ground state (8 atoms, 245 k-points): 46 min on 32 vCPUs (AMD EPYC).", "r²SCAN DFPT permittivity and Born charges with their ground state, 2 runs (8 atoms): 69 s (60 k-points) and 3.7 min (245 k-points) on 16 vCPUs (AMD EPYC).", "r²SCAN DFPT permittivity and Born charges with their ground state (8 atoms, 128 k-points, further k-points of its own for the field's response): 72 s on 16 vCPUs (AMD EPYC).", "Together these used 30 vCPU-hours."]}}